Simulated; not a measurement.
{"formula": "Bi4SnS7", "space_group": "P-3m1", "property": "lattice thermal conductivity", "of": {"temperature_K": 300}, "method": {"name": "the phonons' Boltzmann equation with three-phonon, four-phonon and isotope scattering, and wave-like tunnelling between branches, on forces from r²SCAN+rVV10", "program": "The DFT code, phono3py 4.13 and FourPhonon 1.3, with our own scripts for the force constants", "known_error": "Our test against measurement left out runs that failed such a check."}, "notes": ["The crystal is taken as perfectly ordered, and any mixing of its elements on one kind of site, as in a solid solution, would usually lower the conductivity, and greatly if their masses differ widely.", "An element's sites are numbered in the order in which the structure lists them.", "Wavevectors q are in the reciprocal axes of the conventional cell.", "The vibrations are calculated without spin–orbit coupling, which can shift them with such heavy atoms.", "The remaining notes are on the crystal's structure and ground state.", "The ground state's two gaps alone don't show whether spin–orbit coupling has inverted the bands.", "Without spin–orbit coupling, the gap in r²SCAN+rVV10 of a compound of Pb, Bi or Po can be far wider than the real one, as it is in PbTe and Bi₂Te₃.", "With spin–orbit coupling a gap in r²SCAN+rVV10 is usually too narrow, unless the bands are inverted, so it needn't be nearer the real one than the gap without."], "caution": "Some of these results are doubtful; see the notes after them.", "structure": {"cell": {"a": 4.027, "c": 22.076}, "sites": [["Bi", "2d", "1/3", "2/3", 0.1619], ["Bi", "2d", "1/3", "2/3", 0.4158], ["Sn", "1a", 0, 0, 0], ["S", "1b", 0, 0, 0.5], ["S", "2c", 0, 0, 0.2261], ["S", "2d", "1/3", "2/3", 0.6489], ["S", "2d", "1/3", "2/3", 0.9234]], "relaxed_in": "r²SCAN+rVV10", "starting_structure": "a calculated one, made by putting other elements into a structure from the Materials Project or the Crystallography Open Database and relaxing it with the learned potential PET-OMat"}, "values": {"conductivity_W_per_m_K": null}, "ground_state": {"method": "r²SCAN+rVV10", "program": "dft", "energy_above_hull_meV_per_atom": 42, "magnetic_order": "none"}, "notes_on_the_results": {"notes": ["The conductivity isn't settled, since much of the heat would pass by tunnelling between modes, which this method overestimates in a crystal of weakly bound layers, chains or molecules.", "The solution itself came to 1.51 W/(m K), as a mean over directions. That and the figures below may be far off, and count as no values. The force constants were fitted to the forces in 90 randomly displaced supercells, with Born charges found by perturbation theory with r²SCAN.", "By direction, the solution came to 1.96 W/(m K) in the plane of a and b, and 0.60 along c. The lowest isn't settled, since much of it is tunnelling between modes, which this method overestimates across weakly bound layers or chains.", "The heat capacity is 1.53 MJ/(m³ K). In displacements as large as classical thermal motion's, the cubic forces are 20% of the harmonic ones. The strongest bonds set that figure, which says little of a loosely held atom. Over all the modes, most of which carry little heat, the phonons' widths are on average 7.6% of their frequencies. Four-phonon collisions make 13% of the scattering of those that carry the heat.", "Half of the heat is carried by phonons below 28 cm⁻¹, and nine tenths below 139, in a spectrum that reaches 266. Half is carried by free paths of over 17 nm, in modes that hold 1.1% of the heat capacity. Half is carried by phonons that are faster than 1.6 km/s, and half by those that live longer than 9.8 ps. These medians follow whichever modes still carry the heat, so more scattering can raise them.", "By frequency, in steps of 20 cm⁻¹ from zero, the shares of the heat are 25, 34, 15, 7, 3, 3, 4, 3 and 2%, with 5% above 180. By branch, counted from the lowest at each wavevector, the first 6 carry 16, 12, 11, 6, 15 and 7%, and the other 30 together 34%.", "These are the 8 modes with the largest shares of the heat on this mesh of 675 wavevectors, each with its number of equivalent wavevectors, its frequency, speed and lifetime, and their joint share: branch 5 at q = (1/15, 0, 0), ×6, 24 cm⁻¹, 3.6 km/s, 19 ps, 5.0%; branch 5 at q = (0, 1/15, 1/3), ×6, 25 cm⁻¹, 3.1 km/s, 27 ps, 4.3%; branch 3 at q = (0, 0, 1/3), ×2, 12 cm⁻¹, 2.3 km/s, 120 ps, 3.9%; branch 1 at q = (1/15, 0, 0), ×6, 12 cm⁻¹, 2.0 km/s, 44 ps, 3.8%; branch 5 at q = (1/15, 0, 1/3), ×6, 27 cm⁻¹, 2.8 km/s, 22 ps, 3.0%; branch 1 at q = (1/15, 0, 1/3), ×6, 13 cm⁻¹, 1.4 km/s, 71 ps, 2.5%; branch 2 at q = (1/15, 0, 0), ×6, 14 cm⁻¹, 2.0 km/s, 30 ps, 2.5%; branch 2 at q = (1/15, 0, 1/3), ×6, 13 cm⁻¹, 1.6 km/s, 44 ps, 2.0%. The modes nearest Γ also stand for the longer waves that the mesh misses, so their shares, and those of the lowest frequencies, depend on the mesh.", "It would be 13% higher without four-phonon scattering, the same with one isotope of each element, and 1% lower by relaxation times, which treat every collision as resisting the flow. Tunnelling between modes gives 25% of it, or 0.37 W/(m K), which is left out of the shares of the heat above. Our own correction for the longest sound waves, which phono3py's mesh samples poorly, gives 9% of the conductivity. In grains of 100 nm, whose walls scatter every phonon, it is 1.23 W/(m K), or 81% as much. That includes 0.37 W/(m K) of tunnelling, which was calculated again with the walls' scattering added to the modes' widths. Of the heat in those grains, tunnelling aside, half is carried below 42 cm⁻¹ and nine tenths below 158, and the lowest three branches carry 32%. Tunnelling isn't calculated again for the mean values without four-phonon scattering and with one isotope of each element, but is held at 0.37 W/(m K).", "By the fitted force constants, the lowest optical mode at Γ is 16 cm⁻¹, moving the atoms mostly perpendicular to c, with 77% of its kinetic energy on Bi (49% on Bi2 and 28% on Bi1) and 13% on S; and the lowest mode of the waves that double the cell, at A, is 11 cm⁻¹, moving the atoms mostly perpendicular to c, with 64% of its kinetic energy on Bi (64% on Bi1), 20% on Sn and 16% on S. Under 40 cm⁻¹ the fit can be off by tens of cm⁻¹, and can hide a weak instability. A mode can be low because its atoms are heavy, so these shares needn't show which atom is held most loosely.", "At 300 K its phonons are strongly damped. Heat then also shifts their frequencies, which is left out, and can change the value by a third or more.", "A separate calculation of its harmonic spectrum, by frozen waves, found no imaginary mode at its own wavevectors.", "The remaining notes are on the crystal's structure and ground state.", "Another structure of this formula, one built by analogy with a form of SnSb₄S₇, in space group P2_1/m, lies 16 meV per atom below the crystal."]}, "run_times": {"this_property": ["Drawing of randomly displaced supercells: 1 s on 4 vCPUs (Intel Xeon).", "r²SCAN+rVV10 single point, 57 runs: from 11 s (36 atoms, 8 k-points) to 2.1 min (60 atoms, 12 k-points) on 4 vCPUs, summing to 37 min.", "r²SCAN+rVV10 single point, 37 runs: from 7 s (36 atoms, 9 k-points) to 42 s (60 atoms, 6 k-points) on 16 vCPUs, summing to 9.1 min.", "r²SCAN DFPT permittivity and Born charges with their ground state (12 atoms, 144 k-points, further k-points of its own for the field's response): 4 s on one H100 GPU.", "phono3py and FourPhonon, phonon Boltzmann transport with three-phonon scattering and randomly sampled four-phonon processes, after a fit of force constants to given forces (12 atoms, 675 three-phonon q-points): 9.7 min on 16 vCPUs (AMD EPYC).", "Together these used 7.5 vCPU-hours and 4 s of an H100."]}}